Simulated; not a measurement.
{"formula": "In2Sn2Se5", "space_group": "C2/m", "property": "one free layer's structure and bands, and the energy to peel it off the crystal", "method": {"name": "r²SCAN+rVV10, with HSE06 for the gap that is marked so", "program": "dft", "known_error": "In our tests its exfoliation energies lay within the wide scatter of measurements for three crystals and 35% under the one measurement for a fourth, the gaps of 11 monolayers were on average a fifth narrower than tunnelling spectra give on a substrate (which itself narrows them), and the ionisation energies of three dichalcogenides were within 0.15 eV of the usual values on a substrate, so that with the narrow gaps their affinities came out 0.4 to 0.6 eV too large, while wide-gap BN's ionisation energy was 1.5 eV too small. Those tests were all without HSE06."}, "notes": ["X lies along the layer's a, and Y along its b.", "The layer's other figures leave out spin–orbit coupling.", "The layer was relaxed with about 14 Å of vacuum between its images, keeping its symmetry, and wasn't tested for distortions or unstable vibrations. Its cell is converged to about 0.3% by its stress, with any steps made between relaxations in fixed cells.", "The space group and the ground state are the bulk crystal's, as are the sizes of the errors in the later notes, though their warnings about the method hold for the layer too."], "caution": "Some of these results are doubtful; see the notes after them.", "structure": {"free_layer": {"layer_group_in_its_standard_setting": "p2/m11", "cell": {"a": 4.131, "b": 6.744, "gamma": 90.0}, "columns": ["element", "x", "y", "height_Å"], "atoms": [["In", 0.0, 0.1382, -2.462], ["In", 0.0, 0.8618, 2.462], ["Sn", 0.5, 0.6778, -1.21], ["Sn", 0.5, 0.3222, 1.21], ["Se", 0.5, 0.9444, -3.373], ["Se", 0.0, 0.5101, -2.772], ["Se", 0.0, 0.0, 0.0], ["Se", 0.0, 0.4899, 2.772], ["Se", 0.5, 0.0556, 3.373]], "relaxed_in": "r²SCAN+rVV10"}, "bulk_crystal": {"cell": {"a": 18.473, "b": 4.16, "c": 6.776, "beta": 95.72}, "sites": [["In", "4i", 0.1352, 0, 0.8909], ["Sn", "4i", 0.4403, 0, 0.6651], ["Se", "2a", 0, 0, 0], ["Se", "4i", 0.1454, 0, 0.5214], ["Se", "4i", 0.3218, 0, 0.8949]], "relaxed_in": "r²SCAN+rVV10", "starting_structure": "a calculated one from the Alexandria database"}}, "values": {"exfoliation_energy_meV_per_Å2": 18.2, "exfoliation_energy_meV_per_atom": 57, "layer_band_gap_eV": 0.64, "layer_gap_is_direct": false, "layer_least_direct_gap_eV": 0.76, "layer_valence_top_at": "a point 0.2 of the way from Γ to X", "layer_conduction_bottom_at": "Γ", "layer_band_gap_hse06_eV": 0.96, "layer_band_gap_with_spin_orbit_eV": 0.63, "layer_ionisation_energy_eV": 5.16, "layer_electron_affinity_eV": 4.52, "layer_magnetic_order": "none", "layer_thickness_between_outermost_nuclei_Å": 6.75, "layer_strain_when_freed_percent": {"least": -0.7, "greatest": -0.5}, "layer_spacing_in_the_crystal_Å": 9.19, "shortest_contact_between_layers_Å": 3.44}, "ground_state": {"method": "r²SCAN+rVV10", "program": "dft", "energy_above_hull_meV_per_atom": 63, "magnetic_order": "none"}, "notes_on_the_results": {"notes": ["Where the edges lie is less sure than the gap, since other valleys may come close.", "In HSE06, by the DFT code, at the same positions and without spin–orbit coupling, the layer's gap is 0.96 eV, indirect by 0.11 eV. The crystal's gap in HSE06 is 0.33 eV.", "In the DFT code's r²SCAN+rVV10, the layer's gap is 0.63 eV with spin–orbit coupling and 0.64 eV without.", "The shortest contact between the crystal's layers is In–Se, which may be partly a chemical bond, unlike those in the van der Waals crystals of our tests.", "The remaining notes are on the crystal's structure and ground state.", "In r²SCAN+rVV10, a gap as narrow as this crystal's is often half the real one, or less."]}, "run_times": {"this_property": ["r²SCAN+rVV10 single point, 14 runs (9 atoms): from 14 s (104 k-points, cell with vacuum) to 49 s (832 k-points) on 16 vCPUs (AMD EPYC), summing to 9.3 min.", "r²SCAN+rVV10 single point, 2 runs (9 atoms, cell with vacuum): 15 s (20 k-points) and 20 s (40 k-points) on 4 vCPUs (AMD EPYC).", "r²SCAN+rVV10 relaxation in a fixed cell, 4 runs (9 atoms, 104 k-points, cell with vacuum): from 19 s (4 steps) to 25 s (6 steps) on 16 vCPUs (AMD EPYC), summing to 83 s.", "r²SCAN+rVV10 single point with band energies, 6 runs (9 atoms, 40 k-points, cell with vacuum): from 9 s (bands at 15 k-points) to 20 s (bands at 79 k-points) on 16 vCPUs (AMD EPYC), summing to 89 s.", "HSE06 single point with band energies (9 atoms, 30 k-points, bands at 5 k-points): 37 s on 32 vCPUs (AMD EPYC).", "HSE06 single point with band energies, 2 runs (9 atoms, 64 k-points, bands at 5 k-points): 38 to 44 s each on 16 vCPUs (AMD EPYC).", "HSE06 single point (9 atoms, 64 k-points): 20 s on 16 vCPUs (AMD EPYC).", "r²SCAN+rVV10+SOC single point with band energies (9 atoms, 20 k-points, bands at 15 k-points, cell with vacuum): 39 s on 16 vCPUs (AMD EPYC).", "Together these used 4.2 vCPU-hours."]}}